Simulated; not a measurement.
{"formula": "RhPd7", "space_group": "Fm-3m", "property": "magnetic ground state among collinear orders", "method": {"name": "r²SCAN", "program": "dft", "known_error": "On metals with no moment on V to Ni or in an f shell in our tests, it told rightly whether a magnet has a net moment or is an antiferromagnet in 4 of 7, gave moments to 7 of 18 that have no magnetic order, and made weak magnets' moments several times too large. Its competing phases and elements may have used any of our builds. Put on one zero, their energies agreed within 0.13 meV per atom in nine of ten, but about one magnetic run in fifty ended in another state."}, "notes": ["The moments are spins alone, and a site's is that within a sphere whose radius is about 0.4 of its atom's shortest bond.", "A label such as Pd1 counts that element's sites, in the structure's order.", "r²SCAN can give a metal moments that are too large, or that the real one lacks, and can choose the wrong order."], "caution": "Some of these results are doubtful; see the notes after them.", "values": {"magnetic_order": "ferromagnetic", "kind_of_order_is_decided_in_this_method": true, "net_moment_μB_per_formula_unit": 4.3, "magnetisation_T": 0.42, "site_moments_μB": {"Rh": 1.27, "Pd1": 0.44, "Pd2": 0.46}, "spin_polarisation_at_fermi_level_percent": -62, "list_of_orders": [{"order": "parallel spins", "energy_meV_per_magnetic_atom": 0}, {"order": "spins opposed in 2/3 of the Rh–Rh pairs at 5.52 Å (0.7 μB on Rh and no moment on Pd)", "energy_meV_per_magnetic_atom": 75}, {"order": "no moments", "energy_meV_per_magnetic_atom": 178}]}, "structure": {"cell": {"a": 7.811}, "sites": [["Rh", "4a", 0, 0, 0], ["Pd", "4b", 0.5, 0.5, 0.5], ["Pd", "24d", 0, 0.25, 0.25]], "relaxed_in": "r²SCAN", "starting_structure": "a calculated one from the Alexandria database"}, "ground_state": {"method": "r²SCAN", "program": "dft", "energy_above_hull_meV_per_atom": 41}, "notes_on_the_results": {"notes": ["By their coarse meshes of k-points, the list's energies can be several meV off.", "The polarisation is averaged over about 0.1 eV, and is negative since it favours the minority spin.", "This is the lowest state found from 11 collinear starts. The list's distances and energies, per Rh, are from rougher runs with fewer k-points, on the structure relaxed from parallel spins. With the two compared states relaxed and with the full k-points, the best other state lies 89 meV per Rh higher. Most of the moment lies outside the spheres of the atoms that count as magnetic, so these energies aren't couplings between those atoms' spins.", "The ground state leaves out spin–orbit coupling, which is strong on Rh, and can change or remove the moments, and with them the order and any gap."]}}